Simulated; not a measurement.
{"formula": "ScNb2Ru3", "space_group": "P4/mmm", "property": "magnetic ground state among collinear orders", "method": {"name": "r²SCAN", "program": "dft", "known_error": "On metals with no moment on V to Ni or in an f shell in our tests, it told rightly whether a magnet has a net moment or is an antiferromagnet in 4 of 7, gave moments to 7 of 18 that have no magnetic order, and made weak magnets' moments several times too large. Its competing phases and elements may have used any of our builds. Put on one zero, their energies agreed within 0.13 meV per atom in nine of ten, but about one magnetic run in fifty ended in another state."}, "notes": ["The moments are spins alone, and a site's is that within a sphere whose radius is about 0.4 of its atom's shortest bond.", "A label such as Ru1 counts that element's sites, in the structure's order.", "The polarisation is averaged over about 0.1 eV."], "caution": "Some of these results are doubtful; see the notes after them.", "structure": {"cell": {"a": 3.166, "c": 9.542}, "sites": [["Sc", "1a", 0, 0, 0], ["Nb", "2g", 0, 0, 0.3336], ["Ru", "1d", 0.5, 0.5, 0.5], ["Ru", "2h", 0.5, 0.5, 0.1752]], "relaxed_in": "r²SCAN", "starting_structure": "a calculated one from the Alexandria database"}, "values": {"magnetic_order": "ferromagnetic", "kind_of_order_is_decided_in_this_method": false, "net_moment_μB_per_formula_unit": 0.24, "magnetisation_T": 0.029, "site_moments_μB": {"Ru1": 0.26}, "spin_polarisation_at_fermi_level_percent": 32, "list_of_orders": [{"order": "parallel spins", "energy_meV_per_magnetic_atom": 0}, {"order": "spins opposed in all of the Ru1–Ru1 pairs at 9.54 Å", "energy_meV_per_magnetic_atom": 0.1}, {"order": "no moments", "energy_meV_per_magnetic_atom": 4.4}]}, "ground_state": {"method": "r²SCAN", "program": "dft", "energy_above_hull_meV_per_atom": 30}, "notes_on_the_results": {"notes": ["By their coarse meshes of k-points, the list's energies can be several meV off.", "The magnetic order is undecided, since the lowest states are too close to rank with confidence. The values are for one of them. DFT often gives a metal weak moments that the real one lacks, so this one's may not be real.", "This is the lowest state found from seven collinear starts. The list's distances and energies, per magnetic atom, are from rougher runs with fewer k-points, on the structure relaxed from parallel spins. With the full k-points, and relaxed only where that promised a gain, the best other state lies 0.1 meV per magnetic atom higher. The atoms that count as magnetic here are 1/3 of the Ru."]}}